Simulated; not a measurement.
{"series": "Films of NiSi (space group Pmmn) with diffuse faces", "what_changes": "the face and the current's direction", "about": "These values are gathered from the members' own records, and the series may have further members that aren't given here. A pair of members is compared in the methods that have both. The methods disagree on it if two put it in opposite orders, each by more than any stated margin, and it's otherwise too close to tell if one is within that margin. Signs are counted likewise. A percentage is null where the mean size is within the margin. Agreement between methods doesn't show that they're right.", "quantities": [{"quantity": "the resistivity at 10 nm and 295 K, in µΩ cm", "methods_and_checks": ["Plane-wave PAW DFT, on perfect crystals, each at its functional's own 0 K lattice. Each film or square line is a flawless single crystal at 295 K, with the bulk's bands, and with walls that are assumed to scatter every electron diffusely. Grain boundaries, liners, surface states and confinement are left out, so the narrowest widths only show that model's limit. It's solved in the relaxation-time approximation, in which each state takes the transport time of the nearest patch of the Fermi surface in the bulk's full Boltzmann solution for scattering by phonons. A mean is over 192 evenly spread orientations, as for long grains in series. This model passed its lab check on elemental metals' films. With diffuse faces the main method differed from 16 measured rises in resistivity of thin single-crystal films, of 6 elemental metals and nearly all from one laboratory, by 39% on average (12 too low), where our limit for passing is 50%, and gave about half of the one magnet's. It differed from 12 less certain values by a factor of 1.5 on average. An earlier study of this model missed a stricter limit on more films. Lines are unchecked. No compound has a firm check. The indices count a conventional cell whose a, b and c are 2.95, 3.28 and 4.67 Å."], "members": [{"member": "(001), with the current along [100]", "r²SCAN": 16.5, "PBEsol": 16.3, "RPBE": 17.8}, {"member": "(001), with the current at right angles to [100]", "r²SCAN": 17.6, "PBEsol": 17.2, "RPBE": 18.3}, {"member": "(100), with the current along [010]", "r²SCAN": 16.7, "PBEsol": 16.5, "RPBE": 18.0}, {"member": "(100), with the current at right angles to [010]", "r²SCAN": 9.96, "PBEsol": 10.0, "RPBE": 11.0}, {"member": "(010), with the current along [100]", "r²SCAN": 17.8, "PBEsol": 17.6, "RPBE": 19.1}, {"member": "(010), with the current at right angles to [100]", "r²SCAN": 10.5, "PBEsol": 10.4, "RPBE": 11.4}, {"member": "(110), with the current along [1-10]", "r²SCAN": 18.1, "PBEsol": 17.5, "RPBE": 18.8}, {"member": "(110), with the current at right angles to [1-10]", "r²SCAN": 10.5, "PBEsol": 10.4, "RPBE": 11.3}, {"member": "(101), with the current along [010]", "r²SCAN": 18.9, "PBEsol": 18.6, "RPBE": 19.8}, {"member": "(101), with the current at right angles to [010]", "r²SCAN": 15.4, "PBEsol": 15.1, "RPBE": 16.3}, {"member": "(011), with the current along [100]", "r²SCAN": 18.2, "PBEsol": 18.1, "RPBE": 19.5}, {"member": "(011), with the current at right angles to [100]", "r²SCAN": 15.8, "PBEsol": 15.5, "RPBE": 16.5}, {"member": "(111), with the current along [1-10]", "r²SCAN": 18.1, "PBEsol": 17.6, "RPBE": 19.1}, {"member": "(111), with the current at right angles to [1-10]", "r²SCAN": 13.8, "PBEsol": 13.6, "RPBE": 14.6}], "agreement": {"margin": 0.2, "all methods": {"on_each_member's_sign": {"agree": 14, "disagree": 0}, "on_each_pair's_order": {"agree": 82, "disagree": 1, "too_close_to_tell": 8}}, "PBEsol against r²SCAN": {"on_each_member's_sign": {"agree": 14, "disagree": 0}, "on_each_pair's_order": {"agree": 83, "disagree": 0, "too_close_to_tell": 8}, "mean_difference": -0.247, "mean_absolute_difference_as_percent_of_the_mean_size": 1.6, "mean_absolute_difference_in_changes_between_members_as_percent_of_their_mean_size": 5.6}, "RPBE against r²SCAN": {"on_each_member's_sign": {"agree": 14, "disagree": 0}, "on_each_pair's_order": {"agree": 82, "disagree": 1, "too_close_to_tell": 8}, "mean_difference": 0.974, "mean_absolute_difference_as_percent_of_the_mean_size": 6.3, "mean_absolute_difference_in_changes_between_members_as_percent_of_their_mean_size": 7.8}}}]}